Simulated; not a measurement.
{"formula": "CuAlO2", "space_group": "P6_3/mmc", "property": "band gap under pressure", "method": {"name": "r²SCAN, from cells of slightly less and more volume with the shape and atoms relaxed, at 0 K", "program": "dft", "known_error": "In our tests of r²SCAN on nine mostly stiff crystals without moments, the gap's dE/d ln V was on average 1.0 eV from the measured one and its dE/dP 7 meV per GPa, though a soft crystal's error per GPa can be many times that."}, "notes": ["The remaining notes are on the crystal's structure and ground state.", "r²SCAN puts Cu's and Ag's filled d levels too high, so such a compound's gap is typically 0.8 to 1.5 eV too narrow, and can close."], "structure": {"cell": {"a": 2.845, "c": 11.295}, "sites": [["Cu", "2c", "1/3", "2/3", 0.25], ["Al", "2a", 0, 0, 0], ["O", "4f", "1/3", "2/3", 0.0853]], "relaxed_in": "r²SCAN", "starting_structure": "a measured one from the Crystallography Open Database"}, "values": {"gap_slope_with_pressure_meV_per_GPa": 19.3, "gap_slope_with_log_volume_eV": -3.49, "least_direct_gap_slope_with_log_volume_eV": 1.36, "hydrostatic_bulk_modulus_GPa": 181}, "measured": ["Measured on CuAlO2 (R-3m): bulk modulus 200 GPa (high-pressure X-ray diffraction)."], "ground_state": {"method": "r²SCAN", "program": "dft", "energy_above_hull_meV_per_atom": 0, "band_gap_eV": 2.26, "magnetic_order": "none"}, "notes_on_the_results": {"notes": ["With 2% less and more volume (steps of 0.02 in ln V), and the shape and atoms relaxed, the pressure changes by +3.76 and −3.47 GPa, which is a bulk modulus of 181 GPa. Each 1% of volume changes a by 0.41% and c by 0.18%.", "The r²SCAN gap changes by +70 meV when squeezed and by −70 meV when stretched, so dE/d ln V is −3.49 eV and dE/dP is 19.3 meV per GPa.", "The least direct gap changes by −27 meV when squeezed and by +27 meV when stretched, so its dE/d ln V is 1.36 eV and its dE/dP is −7.5 meV per GPa."]}, "run_times": {"this_property": ["r²SCAN relaxation in a fixed cell, 5 runs (8 atoms, 676 k-points): from 6 s (1 step) to 28 s (3 steps) on 4 vCPUs (AMD EPYC), summing to 67 s.", "r²SCAN single point with band energies, 3 runs (8 atoms, 128 k-points, bands at 49 k-points): 3 s each on 4 vCPUs (AMD EPYC), summing to 9 s.", "Together these used 5.1 vCPU-minutes."]}}